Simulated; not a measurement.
{"material": "amorphous SiO₂/largely crystalline HfO₂ with an oxide layer of 50% Ti and 50% U", "family": "dipole layers between amorphous silica and largely crystalline hafnia", "design": {"dopant": "U", "codopant": "Ti", "share": 50}, "added_cations_1e14_per_cm2": {"Ti": 3.63, "U": 3.63}, "method": "Learned potentials made this structure. NEP89 quenched the two films, and PET-MAD relaxed them, and then, with every mass set to 25 u, melted the middle of the stack at 5000 K, held it at 3200 K for 4.5 ps, cooled it to 1400 K in 9 ps and then to 100 K, and relaxed it. r²SCAN at 500 eV (PAW, Γ point, dipole correction) then relaxed it for up to 12 steps, towards 0.12 eV/Å. Atoms tagged 0 stayed where the potentials put them, and those tagged 2 moved as one body. The undoped stacks' and crystalline oxides' values were calculated beforehand in the DFT code, with the same PAW files. A threshold shift is the vacuum step of a blank, which is the same stack with a layer of HfO₂, less this stack's.", "check_against_measurements": "This method missed its check: for six elements, differences between mean shifts were 0.32 V off, where 0.25 was allowed and predicting no change gives 0.44. That supports a large change's direction, and not its size. The other quantities are unchecked. Measured with Ti alone, in other stacks: about +0.25 V for 1 nm of its oxide (Maeng et al., Applied Physics Letters 96, 082905, 2010). No measured shift was compared for U.", "limits": "There is no silicon channel, gate metal or fixed charge, and the layer was put at the interface by hand. The potentials have no explicit long-range electrostatics. PET-MAD's energies favour large dipoles more than r²SCAN's do, so it probably exaggerates differences between layers. The slab's free faces can set its gap. The melt's height is fixed by an assumed volume for each oxide, which the added thickness mostly repeats.", "note": "This is one small glass. Its step scatters from glass to glass by 0.6 to 1.2 V, depending on the layer, so only the mean of many is a prediction. A state's shares are as the DFT code divides it among the atoms, and another division would give other shares.", "zero_of_the_shifts": "The blank only adds HfO₂ to HfO₂, which should shift nothing, yet its vacuum step lies 0.26 ± 0.05 V from that of the stack with no layer, for an unknown cause. So the zero of these shifts is unsure by about that much, and those from the blank were mostly more negative than the measured ones. This layer's mean shift is negative from the blank and positive from the stack with no layer, so the calculation doesn't show which way it moves a threshold.", "threshold_shift_of_all_cells_V": {"mean": -0.193, "standard_error": 0.068, "cells": 116, "mean_from_the_stack_with_no_layer": 0.072}, "r2SCAN": {"vacuum_step_hafnia_less_silica_eV": -1.419, "slab_gap_eV": 1.768, "highest_filled_state_shares": {"O": 0.94, "Si": 0.0, "Hf": 0.03, "Ti": 0.01, "U": 0.01}, "lowest_empty_state_shares": {"O": 0.1, "Si": 0.0, "Hf": 0.0, "Ti": 0.01, "U": 0.89}, "threshold_shift_V": 0.129, "largest_force_left_eV_per_angstrom": 0.895, "dopants": {"Ti": {"effective_coordination_number": 4.23, "oxygen_bond_angstrom": 1.859, "share_of_its_oxygens_on_Si": 0.38, "share_of_its_oxygens_on_Hf": 0.44}, "U": {"effective_coordination_number": 5.3, "oxygen_bond_angstrom": 2.065, "share_of_its_oxygens_on_Si": 0.5, "share_of_its_oxygens_on_Hf": 0.27}}, "Si_O_Si_bridges": 40, "oxygens_on_one_Si": 16, "O_O_bonds": 0}, "structure_from_the_learned_potentials": {"cell_angstrom": [10.5, 10.5, 30.0], "elements": "O Si O Si O O O Si Si Si Si O O O O O O O Si O O O O O O O O Si Si O O O Si Si Si Si O O O O O Si O Si Si O O Si O O O Si Si Si O O Si O O O O O O O O O O Si Si O O Si O O O Hf Hf O O O O Hf Hf O O Hf O O O Hf Hf O Hf O O O O O O Hf Hf Hf O Hf Hf O O O O O O O O O Hf Hf Hf O O O O Hf Hf O O O Hf O O Hf O Hf Hf O Hf O O O O Hf O O O O O O Ti O U Ti O O O Ti O O U O O Ti O U O O O O U O O O O O", "tags": "0001110010001000011100110010001011000011000011100001111111001111101111101221112211222212211111211122221112111111111222212222221111212121221222221111111111111111111111111111", "positions_angstrom": [[5.39, 8.342, 5.919], [2.246, 3.444, 6.003], [2.34, 6.485, 7.987], [0.495, 8.888, 11.342], [9.024, 5.381, 10.691], [4.261, 10.078, 13.05], [1.194, 2.421, 5.285], [0.856, 8.887, 6.501], [7.887, 4.404, 10.124], [4.861, 2.137, 6.617], [2.404, 6.354, 6.358], [0.125, 1.775, 7.61], [9.788, 9.068, 10.294], [1.341, 10.381, 6.064], [5.27, 7.155, 8.234], [6.27, 3.005, 6.629], [5.158, 4.375, 8.478], [3.698, 2.938, 10.438], [2.83, 1.585, 10.732], [6.872, 0.243, 16.803], [3.773, 2.955, 5.71], [7.704, 4.504, 8.513], [0.677, 10.338, 12.07], [4.574, 4.867, 12.665], [3.962, 6.274, 5.989], [1.108, 8.76, 8.099], [1.787, 8.318, 10.437], [6.443, 4.4, 7.482], [5.823, 9.786, 6.533], [7.312, 9.922, 5.944], [7.739, 0.199, 10.416], [1.628, 7.661, 5.763], [6.172, 5.157, 12.441], [7.397, 1.693, 10.889], [0.986, 2.712, 8.59], [5.941, 8.342, 9.09], [6.418, 5.698, 6.49], [5.719, 9.681, 8.161], [9.618, 9.763, 16.853], [3.523, 0.101, 10.644], [4.353, 1.982, 8.168], [0.433, 1.247, 6.107], [5.031, 0.62, 6.059], [8.786, 10.09, 6.496], [0.998, 1.199, 12.912], [5.266, 8.724, 10.521], [3.66, 7.85, 12.135], [1.553, 7.498, 9.0], [9.752, 8.802, 6.233], [9.444, 0.815, 5.645], [1.853, 4.984, 5.668], [0.821, 7.395, 13.963], [0.059, 5.16, 10.244], [4.176, 9.386, 11.561], [2.335, 1.786, 12.241], [10.293, 7.04, 15.139], [8.889, 2.922, 17.875], [6.081, 2.206, 10.08], [0.121, 3.906, 9.238], [8.699, 10.322, 8.112], [7.541, 8.243, 9.319], [6.524, 4.899, 10.869], [6.708, 9.189, 18.988], [0.373, 6.511, 9.455], [1.588, 1.694, 9.695], [2.088, 3.343, 7.602], [0.994, 4.815, 11.493], [8.474, 9.576, 9.532], [4.862, 2.973, 9.337], [8.409, 2.906, 10.498], [10.424, 2.444, 12.853], [5.295, 6.881, 6.633], [9.135, 8.667, 19.268], [7.861, 0.507, 24.711], [7.532, 9.257, 22.897], [5.003, 5.783, 20.533], [1.744, 4.109, 18.412], [0.773, 7.553, 21.03], [10.301, 0.512, 24.66], [5.004, 9.263, 22.701], [9.752, 1.555, 17.568], [2.963, 0.433, 18.501], [1.17, 4.007, 23.186], [2.61, 4.006, 24.713], [5.051, 7.512, 24.659], [9.006, 5.757, 24.286], [2.057, 3.557, 14.159], [7.86, 4.007, 24.715], [2.283, 2.257, 22.898], [5.128, 2.002, 20.571], [0.136, 2.174, 20.506], [3.901, 9.125, 18.837], [10.464, 9.437, 20.541], [3.699, 7.379, 20.63], [2.61, 0.506, 24.712], [1.855, 9.868, 16.527], [1.152, 5.95, 19.115], [1.409, 9.472, 19.136], [7.533, 2.258, 22.899], [3.755, 5.756, 24.287], [3.756, 9.256, 24.286], [6.42, 4.008, 23.187], [4.216, 0.167, 16.866], [10.338, 5.748, 20.594], [2.414, 7.674, 19.134], [2.282, 9.257, 22.898], [9.396, 1.296, 14.963], [1.42, 0.824, 14.466], [4.46, 8.372, 15.09], [1.061, 0.53, 21.182], [0.522, 4.784, 16.914], [5.842, 3.946, 21.001], [3.79, 0.476, 20.493], [9.307, 0.645, 20.025], [8.351, 10.436, 18.298], [1.169, 0.507, 23.187], [9.006, 2.258, 24.288], [10.301, 4.012, 24.656], [10.255, 2.264, 22.702], [1.714, 1.782, 16.912], [7.861, 7.507, 24.712], [1.17, 7.507, 23.184], [9.006, 9.257, 24.287], [2.61, 7.506, 24.71], [10.254, 9.266, 22.7], [10.254, 5.766, 22.701], [5.164, 9.219, 20.398], [5.842, 6.205, 18.678], [7.528, 2.151, 18.425], [7.648, 7.249, 18.915], [2.283, 5.756, 22.898], [4.44, 5.493, 17.349], [6.42, 7.507, 23.186], [4.583, 1.942, 18.633], [6.419, 0.506, 23.186], [6.247, 7.467, 21.009], [7.533, 5.756, 22.9], [10.301, 7.512, 24.657], [7.271, 4.254, 13.262], [3.755, 2.256, 24.288], [5.005, 2.263, 22.704], [5.05, 4.011, 24.659], [5.051, 0.509, 24.658], [5.004, 5.766, 22.702], [4.561, 5.728, 15.291], [8.491, 6.04, 20.198], [0.803, 4.377, 13.26], [3.622, 4.853, 19.259], [8.419, 2.723, 14.04], [9.644, 5.551, 16.148], [6.765, 2.219, 14.992], [9.771, 3.598, 19.108], [1.746, 6.057, 13.712], [2.638, 2.705, 15.615], [8.605, 3.779, 16.534], [9.801, 4.566, 14.307], [5.85, 1.864, 16.82], [6.149, 6.685, 13.007], [8.547, 6.5, 17.309], [0.216, 0.517, 16.247], [3.102, 6.907, 17.463], [3.286, 9.962, 15.051], [0.824, 4.042, 21.106], [1.772, 2.265, 19.35], [4.069, 1.813, 15.139], [5.63, 3.736, 16.924], [4.1, 6.68, 13.688], [7.451, 1.621, 12.495], [3.052, 4.023, 16.877], [6.305, 0.507, 21.026], [0.143, 7.839, 12.533], [1.985, 8.507, 14.244]]}, "structure_after_r2SCAN": {"cell_angstrom": [10.5, 10.5, 30.0], "elements": "O Si O Si O O O Si Si Si Si O O O O O O O Si O O O O O O O O Si Si O O O Si Si Si Si O O O O O Si O Si Si O O Si O O O Si Si Si O O Si O O O O O O O O O O Si Si O O Si O O O Hf Hf O O O O Hf Hf O O Hf O O O Hf Hf O Hf O O O O O O Hf Hf Hf O Hf Hf O O O O O O O O O Hf Hf Hf O O O O Hf Hf O O O Hf O O Hf O Hf Hf O Hf O O O O Hf O O O O O O Ti O U Ti O O O Ti O O U O O Ti O U O O O O U O O O O O", "tags": "0001110010001000011100110010001011000011000011100001111111001111101111101221112211222212211111211122221112111111111222212222221111212121221222221111111111111111111111111111", "positions_angstrom": [[5.39, 8.342, 5.919], [2.246, 3.444, 6.003], [2.34, 6.485, 7.987], [0.498, 8.874, 11.316], [9.053, 5.318, 10.721], [4.26, 10.073, 13.035], [1.194, 2.421, 5.285], [0.856, 8.887, 6.501], [7.95, 4.332, 10.101], [4.861, 2.137, 6.617], [2.404, 6.354, 6.358], [0.125, 1.775, 7.61], [9.791, 9.045, 10.275], [1.341, 10.381, 6.064], [5.27, 7.155, 8.234], [6.27, 3.005, 6.629], [5.158, 4.375, 8.478], [3.743, 2.907, 10.447], [2.862, 1.558, 10.706], [7.006, 0.032, 16.827], [3.773, 2.955, 5.71], [7.704, 4.504, 8.513], [0.677, 10.324, 12.039], [4.592, 4.768, 12.612], [3.962, 6.274, 5.989], [1.108, 8.76, 8.099], [1.8, 8.313, 10.428], [6.443, 4.4, 7.482], [5.823, 9.786, 6.533], [7.312, 9.922, 5.944], [7.738, 0.147, 10.439], [1.628, 7.661, 5.763], [6.206, 5.051, 12.455], [7.442, 1.673, 10.815], [0.986, 2.712, 8.59], [5.941, 8.342, 9.09], [6.418, 5.698, 6.49], [5.719, 9.681, 8.161], [9.78, 9.528, 16.735], [3.523, 0.058, 10.643], [4.353, 1.982, 8.168], [0.433, 1.247, 6.107], [5.031, 0.62, 6.059], [8.786, 10.09, 6.496], [1.006, 1.187, 12.848], [5.258, 8.684, 10.527], [3.608, 7.838, 12.161], [1.553, 7.498, 9.0], [9.752, 8.802, 6.233], [9.444, 0.815, 5.645], [1.853, 4.984, 5.668], [0.756, 7.416, 13.983], [0.083, 5.163, 10.234], [4.16, 9.33, 11.563], [2.359, 1.759, 12.21], [10.129, 7.017, 15.038], [8.806, 2.686, 17.856], [6.116, 2.182, 10.035], [0.121, 3.906, 9.238], [8.699, 10.322, 8.112], [7.541, 8.224, 9.306], [6.604, 4.735, 10.92], [6.808, 8.776, 18.892], [0.355, 6.522, 9.448], [1.61, 1.698, 9.688], [2.088, 3.343, 7.602], [1.05, 4.85, 11.477], [8.476, 9.553, 9.518], [4.884, 2.963, 9.326], [8.494, 2.819, 10.359], [10.453, 2.437, 12.828], [5.295, 6.881, 6.633], [9.264, 8.229, 19.134], [8.022, 0.05, 24.584], [7.694, 8.8, 22.771], [5.06, 5.319, 20.407], [1.659, 3.73, 18.118], [0.909, 7.104, 20.908], [10.462, 0.054, 24.534], [5.165, 8.806, 22.575], [9.515, 1.233, 17.55], [3.1, -0.021, 18.527], [1.331, 3.55, 23.06], [2.771, 3.548, 24.586], [5.212, 7.054, 24.533], [9.167, 5.3, 24.16], [2.21, 3.613, 14.034], [8.022, 3.55, 24.588], [2.444, 1.8, 22.772], [5.431, 1.604, 20.416], [0.305, 1.716, 20.33], [4.027, 8.71, 18.794], [10.588, 8.978, 20.432], [3.831, 6.959, 20.593], [2.772, 0.049, 24.586], [1.955, 10.29, 16.661], [1.252, 5.527, 19.024], [1.541, 9.008, 19.043], [7.694, 1.801, 22.773], [3.916, 5.299, 24.161], [3.917, 8.798, 24.16], [6.581, 3.551, 23.061], [4.379, -0.324, 16.735], [10.453, 5.26, 20.486], [2.517, 7.207, 19.115], [2.444, 8.8, 22.772], [9.378, 1.107, 14.846], [1.452, 0.836, 14.404], [4.376, 8.159, 14.91], [1.21, 0.087, 21.033], [0.496, 4.876, 16.79], [5.993, 3.529, 20.895], [4.014, 0.109, 20.445], [9.433, 0.202, 19.909], [8.47, 9.96, 18.233], [1.33, 0.05, 23.06], [9.168, 1.8, 24.162], [10.462, 3.555, 24.53], [10.416, 1.807, 22.576], [1.042, 2.305, 16.526], [8.022, 7.05, 24.585], [1.332, 7.05, 23.058], [9.167, 8.8, 24.16], [2.771, 7.048, 24.584], [10.416, 8.809, 22.574], [10.415, 5.308, 22.575], [5.295, 8.798, 20.342], [5.908, 5.783, 18.59], [7.381, 2.129, 18.5], [7.686, 6.841, 18.898], [2.444, 5.298, 22.771], [4.486, 5.179, 17.236], [6.581, 7.05, 23.06], [4.648, 1.528, 18.521], [6.581, 0.049, 23.059], [6.397, 7.027, 20.877], [7.694, 5.299, 22.774], [10.463, 7.055, 24.531], [7.206, 4.207, 13.433], [3.917, 1.799, 24.162], [5.166, 1.805, 22.577], [5.212, 3.554, 24.533], [5.212, 0.051, 24.532], [5.165, 5.308, 22.576], [4.646, 5.538, 15.211], [8.628, 5.595, 20.072], [0.837, 4.363, 13.218], [3.68, 4.465, 19.124], [8.41, 2.65, 14.086], [9.595, 5.484, 16.01], [6.788, 1.865, 14.904], [9.902, 3.279, 18.971], [1.714, 6.098, 13.756], [2.497, 2.568, 15.418], [8.614, 3.484, 16.45], [9.783, 4.468, 14.207], [5.887, 1.575, 16.755], [6.125, 6.6, 12.952], [8.391, 6.237, 17.166], [0.141, 0.481, 16.179], [3.188, 6.601, 17.372], [3.328, 9.911, 15.024], [0.982, 3.551, 20.962], [1.801, 1.764, 18.997], [3.98, 1.511, 15.207], [5.623, 3.427, 16.737], [4.089, 6.528, 13.648], [7.529, 1.721, 12.426], [3.065, 3.76, 16.72], [6.522, 0.059, 20.906], [0.163, 7.84, 12.516], [1.782, 8.604, 14.452]]}, "run_times": ["melt and quench of 2 cells with the learned potential PET-MAD, 64 runs (172 atoms): 2,239 to 7,518 s each on 4 vCPUs (AMD EPYC, Intel Xeon).", "r²SCAN relaxation, 127 runs (172 atoms): 419 to 7,161 s each on 16 vCPUs (AMD EPYC, Intel Xeon).", "HSE06 single point, 3 runs (172 atoms): 728 to 854 s each on 16 vCPUs (AMD EPYC)."]}